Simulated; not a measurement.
{"formula": "RbKH2Br4", "space_group": "I422", "property": "refractive index and optical absorption", "method": {"name": "r²SCAN+rVV10 by independent particles, moved to HSE06's gap, without excitons, local fields, phonons or spin–orbit coupling", "program": "dft", "known_error": "In our tests on 54 crystals with direct gaps over 1.2 eV, it missed the refractive index measured below the gap by 3% on average, while Abbe numbers were about a quarter too high, and absorption near the edge was often only half the measured."}, "notes": ["The onsets rest on HSE06's gap, which is too narrow in such halides, and leave out excitons, which lower a real edge and so take back part of that error. In our tests on five, that gap lay from 1.5 eV under the measured edge of absorption to 0.3 above it.", "The remaining notes are on the crystal's structure and ground state.", "The gap of a halide in r²SCAN+rVV10 is typically 25 to 35% too narrow, by our tests."], "caution": "Some of these results are doubtful; see the notes after them.", "structure": {"cell": {"a": 7.39, "c": 8.214}, "sites": [["Rb", "2a", 0, 0, 0], ["K", "2b", 0, 0, 0.5], ["H", "4d", 0, 0.5, 0.25], ["Br", "8j", 0.1628, 0.6628, 0.25]], "relaxed_in": "r²SCAN+rVV10", "starting_structure": "a guess, made by putting other elements into another crystal's structure, and relaxing or resizing it with learned potentials"}, "values": {"refractive_index_at_long_wavelengths": 1.73, "electronic_permittivity": 2.99, "refractive_index_at_589_nm": 1.76, "refractive_index_at_589_nm_by_polarisation": {"across c": 1.82, "along c": 1.64}, "birefringence_at_long_wavelengths": 0.168, "birefringence_at_589_nm": 0.184, "abbe_number": 33, "onset_of_direct_absorption_at_1_per_μm_eV": 5.76, "onset_above_band_gap_eV": 0.02, "onset_of_direct_absorption_at_10_per_μm_eV": 6.48, "direct_absorption_at_589_nm_per_μm": 0, "efficiency_of_an_ideal_solar_cell_0.5_μm_thick_by_direct_absorption_percent": 0.0}, "ground_state": {"method": "r²SCAN+rVV10", "program": "dft", "energy_above_hull_meV_per_atom": 3, "magnetic_order": "none"}, "notes_on_the_results": {"notes": ["Every transition is moved up by 0.53 eV, which makes the least direct gap 5.73 eV, as in HSE06. That is also its band gap.", "The transition across r²SCAN+rVV10's least direct gap, at Γ, is allowed: its Kane energy 2|p|²/m is 7.07 eV, as a mean over polarisations (11 across c and 0.00 along c). That is summed over the 2 transitions within about 0.03 eV of the lowest.", "Some polarisation reaches 1 per μm at 5.74 eV, and at 6.38 eV all of them do, a spread of 0.64 eV. By axis, it is first reached at 5.74 eV across c and 6.38 eV along c.", "Up to 13 eV, the mean ε₂, smoothed by 0.1 eV, has peaks of 8.0 at 7.1 eV, 3.7 at 8.7 eV and 1.9 at 12.4 eV.", "Spin–orbit coupling, which is left out, narrows the least direct gap by 0.18 eV, and may move the onsets by as much."]}, "run_times": {"this_property": ["HSE06 single point with band energies (8 atoms, 3×3×3 k-mesh, bands at 5 k-points): 7 s on 16 vCPUs (AMD EPYC).", "r²SCAN+rVV10 single point with independent-particle optics (8 atoms, 72 k-points, 36-point k-mesh for the optics, 65 bands, k·p interpolation between the k-points): 42 s on 4 vCPUs (Intel Xeon).", "r²SCAN+rVV10 single point with independent-particle optics (8 atoms, 72 k-points, 1 k-point for the optics, 23 empty bands): 29 s on 4 vCPUs (Intel Xeon).", "Together these used 6.6 vCPU-minutes."]}}